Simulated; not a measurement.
{"formula": "Sr2CaO3", "space_group": "P-3m1", "property": "Bader charges", "method": {"name": "r²SCAN, with Bader's analysis of the density", "program": "our DFT code", "known_error": "In our tests on over 100 crystals, our DFT code's and VASP's mean charges of an element differed by 0.01 e in the median, and by about 0.3 e at most, in perchlorates, where our DFT code's match a calculation with all the electrons."}, "notes": ["A Bader charge is not an oxidation state: in a salt it's usually smaller, and in an alloy it also counts how the atoms share the space.", "Our own script averages the atoms' charges, and gives any maximum of the density on a bond between two like atoms of a non-metal or metalloid to those atoms.", "The remaining notes are on the crystal's structure and ground state.", "The gap in r²SCAN is typically 20 to 30% too narrow, by our tests."], "values": {"mean_charges_e": {"Sr": 1.52, "Ca": 1.54, "O": -1.53}, "mean_basin_volumes_Å3": {"Sr": 16.6, "Ca": 12.3, "O": 16.9}}, "structure": {"cell": {"a": 3.561, "c": 8.746}, "sites": [["Sr", "2d", "1/3", "2/3", 0.327], ["Ca", "1a", 0, 0, 0], ["O", "1b", 0, 0, 0.5], ["O", "2d", "1/3", "2/3", 0.8459]], "relaxed_in": "r²SCAN", "starting_structure": "a calculated one from the Open Quantum Materials Database"}, "ground_state": {"method": "r²SCAN", "program": "our DFT code", "energy_above_hull_meV_per_atom": 25, "magnetic_order": "none"}, "run_times": {"this_property": ["Our DFT code, r²SCAN single point with Bader charges (6 atoms, 540 k-points): 5 s on 4 vCPUs (AMD EPYC)."]}}